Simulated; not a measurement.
{"formula": "ThPtSn", "space_group": "F-43m", "property": "infrared spectrum", "method": {"name": "r²SCAN, from the harmonic vibrations at Γ and the Born charges", "program": "dft", "known_error": "In our tests of r²SCAN on 200 measured infrared and Raman lines of 41 crystals, half of the frequencies were within 1.6% and nine in ten within 7%, soft ones worst, but no intensity was compared with a measurement."}, "notes": ["By symmetry, the optical modes are 2T2, seen in both Raman and infrared spectra.", "The lines are at their harmonic, transverse frequencies. Stability away from Γ wasn't calculated. Intensities are areas, averaged over directions and for a mole of the formula as it's written. A relative one has the largest as 100. Only the main shares of the kinetic energy are given.", "The values leave out spin–orbit coupling.", "The remaining notes are on the crystal's structure and ground state.", "In an intermetallic compound, boride, carbide or silicide of a transition metal, the gap in r²SCAN can be too wide as well as too narrow.", "With spin–orbit coupling a gap in r²SCAN is usually too narrow, so it needn't be nearer the real one than the gap without."], "values": {"infrared_active_lines": 2, "strongest_line_cm-1": 108, "its_intensity_km_per_mol": 123, "total_intensity_km_per_mol": 146, "highest_polar_longitudinal_frequency_cm-1": 143, "lines": [{"frequency_cm-1": 108, "symmetry": "T2", "relative_intensity": 100, "raman_active": true, "kinetic_energy": "Pt 62%, Sn 23%"}, {"frequency_cm-1": 142, "symmetry": "T2", "relative_intensity": 19, "raman_active": true, "kinetic_energy": "Sn 55%, Th 43%"}]}, "structure": {"cell": {"a": 6.797}, "sites": [["Th", "4a", 0, 0, 0], ["Pt", "4c", 0.25, 0.25, 0.25], ["Sn", "4b", 0.5, 0.5, 0.5]], "relaxed_in": "r²SCAN", "starting_structure": "a calculated one from the Materials Project"}, "ground_state": {"method": "r²SCAN", "program": "dft", "energy_above_hull_meV_per_atom": 0, "magnetic_order": "none"}, "notes_on_the_results": {"notes": ["The Born charges, as means over directions and each element's atoms, are 2.07 for Th, −2.43 for Pt and 0.36 for Sn. A flat surface's strongest phonon polariton, at which the permittivity is −1, lies at 113 cm⁻¹."]}, "run_times": {"this_property": ["r²SCAN DFPT Γ-point phonons, permittivity and Born charges with their ground state (3 atoms, 7×7×7 k-mesh, 12×12×12 k-mesh for the density and further k-points of its own for the field's response): 46 s on 4 vCPUs (AMD EPYC)."]}}